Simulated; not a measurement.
{"material": "amorphous Zr₈₄La₁₆ oxide", "family": "amorphous high-κ oxides", "design": {"base": "Zr", "second": "La", "second_percent": 16, "third": null, "third_percent": 0, "fourth": null, "fourth_percent": 0, "nitrogen": 0}, "nominal_atomic_percent": {"La": 5.48, "O": 65.75, "Zr": 28.77}, "method": "The learned potential PET-MAD-S 1.6 cooled 6 melts of about 101 atoms (starting temperature 3800 to 4200 K) at 83 to 93 K/ps, with its pressure corrected to DFT's, to 45% of their starting temperature, and then to 300 K in a few ps. r²SCAN+rVV10 then relaxed each glass's atoms and volume at 0 K. Springs kept the hot anions from pairing. So fast a quench leaves more disorder than a real glass has, and the composition may really crystallise or unmix. VASP then calculated the cells in r²SCAN+rVV10 at one k-point, without spin. A cell counts as relaxed if no force is over 0.15 eV/Å. A learned potential proposes how the ions follow a strain or a field, and directions in which it slides are pinned. That can leave one cell's modulus a fifth too high. The moduli are Voigt's averages, an upper bound. Neighbours are counted within 1.32 times the cation's usual distance to its three nearest anions, and their means are over the cations. The mean bond length averages each kind of bond's median. The formation energy is from the elements' crystals and molecules, whose runs had their own cutoff and k-meshes, with no correction. The electrons' responses are plain r²SCAN's. The spectrum is of independent electrons on a finer mesh, with the empty bands raised by HSE06's shift. Tauc's line is fitted where α is 30,000 to 200,000 per cm, and no gap is given where it ends well below the cells' lowest transitions. The index is at 633 nm, from ε∞ in a finite field, with that spectrum's dispersion.", "check_against_measurements": {"summary": "Against measurements on dense films and bulk glasses of oxides and oxynitrides, this method's mean error, and its root-mean-square error in a change, were: density 1% low and 5% (45 cases); Young's modulus 18% low and 21% (29 cases); index 1% high and 3% (34 cases); dielectric constant κ 3% low and 37% (76 cases); Tauc gap 13% low and 23% (31 cases, and 1 with no value). Over amorphous materials of all sorts, they were 1% high and 2% for 50 bond lengths, and 1% high and 13% for 53 coordination numbers. No formation energy or thermal conductivity was compared.", "properties": {"density": {"bar": "met", "least_change_taken_as_resolved": "12%"}, "Young's modulus": {"bar": "missed, with an error in a change of 21% (23% among films), against a bar of 11% and 64% for predicting no change", "least_change_taken_as_resolved": "26%"}, "refractive index": {"bar": "missed, with an error in a change of 4.1% among films, against a bar of 3.5% and 19% for predicting no change", "least_change_taken_as_resolved": "7%"}, "dielectric constant κ": {"bar": "missed, with an error in a change of 37% (45% among films), against a bar of 15% and 90% for predicting no change", "least_change_taken_as_resolved": "57%"}, "Tauc gap": {"bar": "missed, with an error in a change of 23%, against a bar of 9% and 39% for predicting no change", "least_change_taken_as_resolved": "26%"}, "mean bond length": {"bar": "missed, with an error in a change of 2.7% among films, against a bar of 2% and 22% for predicting no change", "least_change_taken_as_resolved": "4%"}, "mean coordination number": {"bar": "missed, with an error in a change of 13% (15% among films), against a bar of 10% and 69% for predicting no change", "least_change_taken_as_resolved": "17%"}}}, "known_limit": "In the comparison with measurements, five of nine films with much La or Zr had a calculated κ of 1.6 to 1.8 times the measured one, though two of LaLuO₃ had a third too little. So a rise in κ that comes from adding either may not be real.", "density_g_per_cm3": {"mean": 5.611, "standard_error": 0.06, "cells": 6}, "youngs_modulus_gpa": {"mean": 124.689, "standard_error": 5.399, "cells": 6}, "refractive_index": {"mean": 2.162, "standard_error": 0.014, "cells": 4}, "static_dielectric_constant": {"mean": 22.89, "standard_error": 1.462, "cells": 4}, "tauc_gap_ev": {"mean": 5.188, "standard_error": 0.036, "cells": 4}, "mean_coordination": {"mean": 6.614, "standard_error": 0.05, "cells": 6}, "mean_bond_length_angstrom": {"mean": 2.2, "standard_error": 0.006, "cells": 6}, "formation_energy_ev_per_atom": {"mean": -3.693, "standard_error": 0.006, "cells": 6}, "reuss_lower_bound_on_youngs_modulus_gpa": 111.607, "neighbours": {"La": {"O": {"number": 7.912, "median_distance_angstrom": 2.52}}, "O": {"La": {"number": 0.678, "median_distance_angstrom": 2.52}, "Zr": {"number": 2.771, "median_distance_angstrom": 2.122}}, "Zr": {"O": {"number": 6.358, "median_distance_angstrom": 2.122}}}, "spectrum": {"note": "Near and below the gap it includes the defect states that so fast a quench leaves.", "photon_energy_ev": [4.2, 4.7, 5.2, 5.7, 6.2, 6.7, 7.2, 7.7, 8.2], "epsilon_2": [0.0, 0.0, 0.055, 0.53, 1.947, 3.955, 5.361, 5.817, 5.824]}, "notes_on_the_results": {"remarks": ["HSE06's highest filled and lowest empty levels at Γ, which may be a defect's, lie 5.17, 5.16, 5.06, 5.14 eV apart in the cells. It puts the six levels on each side of the gap 1.13 eV further apart, on average, than r²SCAN does.", "Tauc's line is fitted to the cells' mean r²SCAN spectrum of independent electrons, raised by that much, where α is 30,000 to 200,000 cm⁻¹. α first reaches 10,000 cm⁻¹ at 5.35 eV and 100,000 cm⁻¹ at 5.90 eV.", "The cells' own indices are 2.150, 2.181, 2.188, 2.129, and those cells' mean density is 5.623 g/cm³."]}, "run_times": ["melt and quench on the learned potential PET-MAD-S 1.6 (with VASP's single points, to correct its pressure), 6 runs (97 to 102 atoms): 4,943 to 9,988 s each on 4 vCPUs (AMD EPYC, Intel Xeon).", "r²SCAN+rVV10 relaxation in VASP, 6 runs (97 to 102 atoms): 431 to 1,750 s each on 16 vCPUs (AMD EPYC).", "r²SCAN response to a field in VASP, 4 runs (97 to 102 atoms): 2,412 to 4,859 s each on 16 vCPUs (AMD EPYC, Intel Xeon).", "r²SCAN+rVV10 force constants in VASP, 4 runs (97 to 102 atoms): 529 to 1,660 s each on 16 vCPUs (AMD EPYC, Intel Xeon).", "r²SCAN+rVV10 elastic constants in VASP, 6 runs (97 to 102 atoms): 926 to 1,815 s each on 16 vCPUs (AMD EPYC).", "HSE06 levels in VASP, 4 runs (97 to 102 atoms): 230 to 502 s each on 16 vCPUs (AMD EPYC).", "r²SCAN optical spectrum in VASP, 4 runs (97 to 102 atoms): 1,069 to 1,736 s each on 16 vCPUs (AMD EPYC).", "r²SCAN response to a field in VASP (again, by damped steps, as the Born charges had missed their sum rule) (97 atoms): 3,254 s on 16 vCPUs (AMD EPYC)."]}